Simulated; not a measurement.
{"formula": "CuAl0.5Sc0.5O2", "space_group": "R-3m", "property": "random alloy", "of": {"alloy": "CuAl1-xScxO2", "x": 0.5}, "method": {"name": "r²SCAN on a special quasirandom cell of 120 atoms, at 0 K and without the entropy of mixing; the gap is HSE06's without spin–orbit coupling, self-consistent on one k-point, plus what a dense mesh adds in the end members, and with degenerate band edges averaged", "program": "The DFT code, and icet 4.0 for the arrangement", "known_error": "In our tests on 80 compounds of Cu or Ag, HSE06 missed the measured gap by 0.35 eV on average, and was usually too narrow; in 15 alloys, mostly of tetrahedral semiconductors, its bowing was 0.2 eV off on average."}, "notes": ["A point with no name holds a band edge of an end member, and in the alloy may lie on a valley's slope.", "The distances are means over each shared site's 6 nearest atoms.", "Our list of phases has no other structure of this formula, so none was compared.", "r²SCAN binds monovalent Cu in oxides too weakly against divalent Cu and the metal, by about 0.1 eV for each Cu atom in our test against measurement. So it makes Cu₂O unstable against CuO and Cu, though the real one is stable.", "Coordinates of k are in the reciprocal axes of the conventional cell."], "values": {"band_gap_eV": 3.53, "band_gap_with_spin_orbit_eV": 3.52, "gap_type": "indirect", "valence_top_at": "near k = (0.32, 0.33, 0.34)", "conduction_bottom_at": "zone-boundary point k = (0.5, 0, 0.5)", "least_direct_gap_eV": 3.66, "gaps_to_the_conduction_edge_at_other_points_eV": {"near k = (0.46, 0, 1.02)": 3.6, "Γ": 3.63}, "bowing_at_this_x_eV": 0.95, "end_members_gaps_in_this_structure_eV": {"CuAlO2": 3.5, "CuScO2": 3.6}, "mixing_energy_meV_per_atom": 43.6, "interaction_parameter_eV_per_shared_site": 0.697, "formation_energy_eV_per_atom": -2.396, "density_g_per_cm3": 4.84, "volume_Å3_per_atom": 11.27, "volume_above_vegards_law_percent": 0.1, "mean_nearest_neighbour_distances_Å": {"Al–O": 1.93, "Sc–O": 2.1}}, "structure": {"cell": {"a": 3.034, "c": 16.96}, "sites": [["Cu", "3a", 0, 0, 0], [{"Al": 0.5, "Sc": 0.5}, "3b", 0, 0, 0.5], ["O", "6c", 0, 0, 0.1083]], "relaxed_in": "r²SCAN", "starting_structure": "one between the relaxed CuAlO2 and CuScO2, both begun in the structure of CuAlO2, which is a calculated one from the Materials Project"}, "ground_state": {"method": "r²SCAN", "program": "dft", "energy_above_hull_meV_per_atom": 50}, "notes_on_the_results": {"notes": ["The bowing is of the gap from near k = (0.32, 0.33, 0.34) to zone-boundary point k = (0.5, 0, 0.5), which is 3.94 eV in CuAlO2 and 3.60 in CuScO2.", "Among measured and predicted phases the hull is of CuAlO2 (P6_3/mmc), Sc2O3 (Ia-3), CuO (C2/c) and Cu, and lies 6 meV per atom below the end members in this structure, from which the mixing energy is taken.", "The structure is the supercell's average, in CuAlO2's symmetry, and the atoms lie up to 0.25 Å from its sites. A learned potential took the relaxation's first steps, and DFT finished it.", "The formation energy is relative to fcc Cu, fcc Al, hcp Sc (ferromagnetic in r²SCAN, unlike the real metal; the moments lower it by about 40 meV per atom) and O₂ molecules."]}, "run_times": {"this_property": ["r²SCAN single point, 7 runs (4 atoms): from 5 s (1,323 k-points) to 7 s (864 k-points) on 4 vCPUs, summing to 43 s.", "r²SCAN relaxation, 4 runs (4 atoms): from 5 s (256 k-points, 6 steps) to 6 s (100 k-points, 6 steps) on 4 vCPUs, summing to 22 s.", "r²SCAN relaxation (120 atoms, 2×2×2 k-mesh, 4 steps): 86 s on 16 vCPUs (AMD EPYC).", "r²SCAN single point with band energies, 7 runs (4 atoms): from 4 s (196 k-points, bands at 12 k-points) to 5 s (30 k-points, bands at 8 k-points) on 4 vCPUs, summing to 33 s.", "r²SCAN single point with band energies (120 atoms, 1 k-point, bands at 28 k-points): 2.5 min on 16 vCPUs (AMD EPYC).", "The learned potential PET-MAD, first guess at the structure, which DFT may not use (4 atoms): 17 s on 4 vCPUs (Intel Xeon).", "The learned potential PET-MAD, relaxations of the shaken end members, with the choice of their supercell (120 atoms): 64 s on 4 vCPUs (AMD EPYC).", "HSE06 single point with band energies, 4 runs (4 atoms, bands at 8 k-points): from 7 s (30 k-points) to 11 s (256 k-points) on 16 vCPUs (AMD EPYC), summing to 35 s.", "icet and the learned potential PET-MAD, search for a special quasirandom structure, and its relaxation to start DFT from (120 atoms): 80 s on 4 vCPUs (AMD EPYC).", "r²SCAN+SOC single point with band energies, 2 runs (4 atoms, 30 k-points, bands at 8 k-points): 6 to 7 s each on 4 vCPUs (AMD EPYC).", "HSE06 single point with unfolded bands (120 atoms, 1 k-point, bands at 7 k-points): 96 min on 16 vCPUs (AMD EPYC).", "Together these used 27 vCPU-hours.", "Its runs, timed or not, include those on its pure end members."]}}